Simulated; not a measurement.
{"formula": "BaAs2", "space_group": "Pc", "property": "point defect", "of": {"defect": "Sn on As's site", "site": ["As", "2a", 0.898, 0.3467, 0.7138]}, "method": {"name": "DD-RSH-CAM supercell at one k-point, with the atoms held where r²SCAN+rVV10 left them after a search in PBEsol, and corrected for its size", "program": "VASP 6.6.1, with our DFT code for the band gap and the permittivities, and pydefect 0.10.1 for the correction", "known_error": "Four deep acceptors' levels were 0.4 to 1.2 eV deeper than measured."}, "notes": ["Only the nearest neighbours are listed, so longer bonds may be left out."], "caution": "Some of these results are doubtful; see the notes after them.", "values": {"host_band_gap_eV": 0.79, "stable_charges": [1, 0, -1], "transition_levels": [{"charges": "+1/0", "above_valence_band_eV": 0.26, "below_conduction_band_eV": 0.53}, {"charges": "0/-1", "above_valence_band_eV": 0.41, "below_conduction_band_eV": 0.38}]}, "structure": {"cell": {"a": 6.58, "b": 12.606, "c": 8.099, "beta": 127.96}, "sites": [["Ba", "2a", 0, 0.0771, 0], ["Ba", "2a", 0.2791, 0.2741, 0.5697], ["Ba", "2a", 0.5516, 0.4163, 0.2027], ["As", "2a", 0.1051, 0.4885, 0.2394], ["As", "2a", 0.4305, 0.0777, 0.9055], ["As", "2a", 0.5727, 0.1083, 0.4622], ["As", "2a", 0.7189, 0.155, 0.2526], ["As", "2a", 0.8529, 0.3439, 1.0026], ["As", "2a", 0.898, 0.3467, 0.7138]], "relaxed_in": "r²SCAN+rVV10", "starting_structure": "a measured one from the Crystallography Open Database"}, "ground_state": {"method": "r²SCAN+rVV10", "program": "our DFT code", "energy_above_hull_meV_per_atom": 0, "magnetic_order": "none"}, "notes_on_the_results": {"notes": ["Charges from +1 to −1 were calculated, in a supercell of 54 atoms whose images lie 10.4 Å apart. There, at one mean-value k-point, away from Γ, VASP relaxed eleven defect structures with PBEsol, and then, with r²SCAN+rVV10, the best at each charge that the defect held. A relaxation stops, often at its first step in the second functional, once it is predicted to gain under 4 meV more in the first or 8 meV in the second, and that gain is counted. One that runs out of steps may have up to 50 meV left. The size correction (after Kumagai and Oba) uses a static permittivity of 16 to 22 by axis. Of three sites it is on the one that is lowest at a charge of −1, by 0.22 and 0.24 eV in PBEsol. Its other charges were started only there, and on another site its levels may differ. Of the six sites that As has, only three were calculated.", "VASP then ran DD-RSH-CAM on three of the defect's structures and on the perfect cell, with the atoms held. Those are the states that were stable in r²SCAN or might become so, and the hybrid hasn't tested any other charge. The valence-band top is the perfect cell's highest level, moved by r²SCAN's step from its k-point to the true top, and the gap of 0.8 eV is DD-RSH-CAM's by our DFT code. DD-RSH-CAM's share of exact exchange falls from 100% at short range to 8% at long range, which is the inverse of the crystal's electronic permittivity, and is half way between at 0.4 Å.", "As the Fermi level rises through the gap, the defect's charge goes from +1 to 0, then −1. (+1/0) lies 0.26 eV above the valence-band top and 0.53 eV below the conduction-band bottom. (0/−1) lies 0.41 eV above the valence-band top and 0.38 eV below the conduction-band bottom.", "Counting from the valence-band top, the study from r²SCAN+rVV10's energies, in HSE06's gap of 0.8 eV, has (+1/−1) at 0.30 eV. That puts (+1/−1) 0.52 eV below HSE06's conduction-band bottom. Not all of that study's levels are settled.", "At a charge of −1, it has 2 As at 2.66 to 2.69 Å, where As had 2 As at 2.42 to 2.53 Å. At a charge of 0, with one unpaired electron and 41% of the atoms' spin on one Sn, it has 3 As at 2.66 to 3.22 Å, where As had 2 As at 2.42 to 2.53 Å, and lies 0.4 Å off the site. At a charge of +1, it has 3 As at 2.65 to 2.98 Å, where As had 2 As at 2.42 to 2.53 Å, and lies 0.7 Å off the site.", "The charge 0 is stable by only 0.07 eV, which is within this method's error, so it may not be stable at all.", "The remaining notes are on the crystal's structure and ground state.", "At its size, the gap in r²SCAN+rVV10 is typically 20 to 40% too narrow, by our tests, and can be under half the real one."]}, "run_times": {"this_property": ["Our DFT code, r²SCAN DFPT permittivity and Born charges with their ground state (18 atoms, 80 k-points, 196-point k-mesh for the density and further k-points of its own for the field's response): 9.9 min on 16 vCPUs (AMD EPYC).", "Our DFT code, RPA@r²SCAN dielectric matrix at one q-point with its ground state (18 atoms, 2 k-points, 2,210 empty bands, 100 eV screening cutoff): 1.7 min on 16 vCPUs (AMD EPYC).", "Our DFT code, DD-RSH-CAM single point (18 atoms, 32 k-points): 4.9 min on 32 vCPUs (AMD EPYC).", "Our DFT code, DD-RSH-CAM's screened stand-in single point with band energies (18 atoms, 32 k-points, bands at 5 k-points): 6.8 min on 32 vCPUs (AMD EPYC).", "Our DFT code, r²SCAN single point (18 atoms, 18 k-points): 29 s on 4 vCPUs (AMD EPYC).", "Our DFT code, r²SCAN single point (18 atoms, 80 k-points): 26 s on 16 vCPUs (AMD EPYC).", "Our DFT code, r²SCAN single point with band energies, 2 runs (18 atoms, 48 k-points): 47 s (bands at 21 k-points) and 56 s (bands at 108 k-points) on 16 vCPUs (AMD EPYC).", "Our DFT code, r²SCAN single point with band energies (18 atoms, 40 k-points, bands at 4 k-points): 43 s on 4 vCPUs (AMD EPYC).", "Our DFT code, HSE06 single point with band energies (18 atoms, 32 k-points, bands at 5 k-points): 5.3 min on 32 vCPUs (AMD EPYC).", "Our DFT code, r²SCAN DFPT Γ-point phonons, permittivity and Born charges with their ground state (18 atoms, 80 k-points, 196-point k-mesh for the density and further k-points of its own for the field's response): 11 min on 16 vCPUs (AMD EPYC).", "pydefect, finite-size charge corrections, 12 runs: 2 to 3 s each on 4 vCPUs, summing to 27 s.", "Its runs, timed or not, include those on the perfect crystal, and the semilocal search for the defect's structures."]}}